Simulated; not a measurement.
{"formula": "CdZnSe2", "space_group": "Cm", "property": "doping limits", "method": {"name": "r²SCAN+rVV10 supercells of the charged native defects, at one k-point, corrected for their size, and set against HSE06's band edges", "program": "VASP 6.6.1, with our DFT code for the band edges and the permittivity, and pydefect 0.10.1 for the correction", "known_error": "Where two crystals' limits differed by 0.75 eV or more, the one with the lower value had reached the higher measured carrier density in 26 of 26 p-type pairs, mostly against three oxides, and 36 of 47 n-type ones, and in wide gaps the limits can be too hopeful by 0.7 eV or more."}, "notes": ["A limit is the Fermi level at which the first of these native defects costs nothing, and says nothing of whether a dopant dissolves or is shallow.", "The remaining notes are on the crystal's structure and ground state.", "The gap in r²SCAN+rVV10 is typically 20 to 30% too narrow, by our tests."], "structure": {"cell": {"a": 13.726, "b": 4.123, "c": 7.23, "beta": 99.62}, "sites": [["Cd", "2a", 0, 0, 0], ["Cd", "2a", 0.2438, 0, 0.7335], ["Zn", "2a", 0.4926, 0, 0.484], ["Zn", "2a", 0.7485, 0, 0.2447], ["Se", "2a", 0.1949, 0, 0.0709], ["Se", "2a", 0.4381, 0, 0.7878], ["Se", "2a", 0.6731, 0, 0.5285], ["Se", "2a", 0.9295, 0, 0.3179]], "relaxed_in": "r²SCAN+rVV10", "starting_structure": "a calculated one from the Alexandria database"}, "values": {"host_band_gap_eV": 1.85, "p_type_limit_above_valence_band_eV": -0.36, "n_type_limit_below_conduction_band_eV": -0.5, "growth_for_these_limits": "the best for each doping"}, "ground_state": {"method": "r²SCAN+rVV10", "program": "our DFT code", "energy_above_hull_meV_per_atom": 10, "magnetic_order": "none"}, "notes_on_the_results": {"notes": ["The limits are from vacancies of Cd, Zn and Se; interstitial Cd, Zn and Se; the antisites Se on Cd, Se on Zn, Cd on Se and Zn on Se. Of the sites of Se, only three were calculated. Net charges are in brackets, with any spin. With its electrons paired, each is taken at its usual charges, or, if it has none, at growing charges of both signs, up to one that is too great for it, and beyond 4 only as far as its ions' full charges lead. Unpaired electrons are tried where one of those states has a level for them. A listed state needn't be the defect's stable one anywhere in the gap, and at a high charge may include carriers that the host traps beside it. The supercell has 48 atoms, and its images lie 11.0 Å apart. There, at one mean-value k-point, away from Γ, VASP relaxed 86 defect structures with PBEsol, and then, with r²SCAN+rVV10, each defect's best at each charge that it held. A relaxation stops, often at its first step in the second functional, once it is predicted to gain under 4 meV more in the first or 8 meV in the second, and that gain is counted. One that runs out of steps may have up to 50 meV left. The size correction (after Kumagai and Oba) uses a static permittivity of 9.7 to 9.8 by axis.", "Aligned by the mean electrostatic potential, HSE06's valence-band top lies 0.29 eV below r²SCAN+rVV10's, and its conduction-band bottom 0.25 eV above r²SCAN+rVV10's, whose gap is 1.30 eV with the supercell's settings. The chemical potentials are bounded by the crystal's competing phases, calculated in our DFT code with r²SCAN+rVV10 at 0 K. Any lower form of its own formula is ignored. These energies put the crystal 10 meV per atom above its competing phases of other formulas, which is within the functional's error, so it is taken as level with them, which narrows the chemical potentials' range or fixes them.", "p-type limit: −0.36 eV, counted from the valence-band top into the gap, and so inside the band. Only with the Fermi level there would interstitial Zn (2+) cost nothing. This is with chemical potentials, counted from the elements at 0 K, of −1.45 eV for Cd, −1.66 eV for Zn and 0.00 eV for Se, in equilibrium with elemental Se, solid CdSe from the Materials Project and solid ZnSe from the Materials Project.", "In that growth, with the Fermi level at the valence-band top, the formation energies, in the order in which the donors would pin it, are 0.72 eV for interstitial Zn (2+), 0.90 eV for interstitial Cd (2+), 1.03 eV for Se on Cd (2+), 1.14 eV for Se on Zn (2+), 1.36 eV for the Se vacancy (2+), 3.52 eV for Zn on Se (4+), 3.61 eV for Cd on Se (4+), 3.26 eV for Cd on Se (3+, spin 1/2), 1.10 eV for Se on Cd (+, spin 1/2), 1.22 eV for Se on Zn (+, spin 1/2), 2.87 eV for Cd on Se (2+), 3.52 eV for Zn on Se (2+), 4.12 eV for Cd on Se (+, spin 1/2) and 4.84 eV for Zn on Se (+, spin 1/2). Where a defect costs more at a greater charge, by these energies it never takes that charge with the Fermi level in the gap. Interstitial Zn (2+) has 4 Se at 2.47 to 2.51 Å.", "n-type limit: −0.50 eV, counted from the conduction-band bottom into the gap, and so inside the band. Only with the Fermi level there would the Cd vacancy (2−) and the Zn vacancy (2−) cost nothing. This is with chemical potentials, counted from the elements at 0 K, of 0.00 eV for Cd, −0.20 eV for Zn and −1.45 eV for Se, in equilibrium with elemental Cd, solid CdSe from the Materials Project and solid ZnSe from the Materials Project.", "In that growth, with the Fermi level at the conduction-band bottom, the formation energies, in the order in which the acceptors would pin it, are 1.00 eV for the Cd vacancy (2−), 1.01 eV for the Zn vacancy (2−), 2.07 eV for the Se vacancy (2−), 3.22 eV for Zn on Se (2−), 3.31 eV for Cd on Se (2−), 6.62 eV for Zn on Se (4−), 6.74 eV for Cd on Se (4−), 5.11 eV for Zn on Se (3−, spin 1/2), 5.18 eV for Cd on Se (3−, spin 1/2), 1.79 eV for the Se vacancy (−, spin 1/2), 4.22 eV for interstitial Se (2−), 2.84 eV for Zn on Se (−, spin 1/2), 2.97 eV for Cd on Se (−, spin 1/2) and 3.97 eV for interstitial Se (−, spin 1/2). Where a defect costs more at a greater charge, by these energies it never takes that charge with the Fermi level in the gap. Around the Cd vacancy (2−), its 4 nearest Se (at first 2.63 Å away) move about 0.25 Å inwards.", "Se on Cd (4+), Se on Cd (3+), Se on Zn (4+), Se on Zn (3+) and the Zn vacancy (−) are left out, since each doesn't hold that charge here, and takes electrons from the valence band or from distant atoms. Whether a defect holds a charge was tested only in PBEsol or r²SCAN, so a state that is left out might be held with the Fermi level between r²SCAN's band edge and HSE06's. The p-type limit lies beyond r²SCAN's own band edge, so such a state could pin the Fermi level sooner. A hole or an electron in a wide orbital that is made of a band's own states is taken to move with that band's edge from r²SCAN to HSE06. The formation energies above include that change, which is 0.51 eV for Cd on Se (4−), 0.25 eV for Cd on Se (3−, spin 1/2), 0.51 eV for Zn on Se (4−) and 0.25 eV for Zn on Se (3−, spin 1/2).", "The remaining notes are on the crystal's structure and ground state.", "Another structure of this formula, one built by analogy in space group I-42d, lies 5 meV per atom below the crystal."]}, "run_times": {"this_property": ["Our DFT code, r²SCAN single point, 2 runs (8 atoms): 9 s (48 k-points) and 24 s (200 k-points) on 4 vCPUs (AMD EPYC).", "Our DFT code, r²SCAN single point with band energies, 3 runs (8 atoms): from 8 s (48 k-points, bands at 5 k-points) to 26 s (48 k-points, bands at 108 k-points) on 4 vCPUs (AMD EPYC), summing to 51 s.", "Our DFT code, HSE06 single point (8 atoms, 80 k-points): 1.8 min on 16 vCPUs (AMD EPYC).", "Our DFT code, r²SCAN DFPT Γ-point phonons, permittivity and Born charges with their ground state (8 atoms, 128 k-points, 363-point k-mesh for the density and further k-points of its own for the field's response): 2.2 min on 16 vCPUs (AMD EPYC).", "pydefect, finite-size charge corrections, 114 runs: 2 to 3 s each on 4 vCPUs, summing to 4.2 min.", "Its runs, timed or not, include those on the perfect crystal, and any on an element, but not those behind its hull of competing phases."]}}